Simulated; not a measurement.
{"property": "capture of carriers at a defect's level", "host": "α-Al₂O₃", "formula": "Al2O3", "space_group": "R-3c", "defect": "La on a site of Al next to Si on a site of Al", "symbol": "La_Al–Si_Al", "level": "(+2/+1)", "series": ["Capture at the levels of La_Al–Si_Al in α-Al₂O₃", "Capture at the (+2/+1) level of La_Al in α-Al₂O₃, alone and with a neighbouring defect", "Capture at the (+2/+1) level of Si_Al in α-Al₂O₃, alone and with a neighbouring defect"], "method": "Every value is calculated by DFT, and not measured, in our plane-wave PAW DFT code. Each is under its method's name: the screened hybrid HSE06; DD-r²SCAN, which is r²SCAN with a share of 1/ε∞ = 0.322 of unscreened exact exchange; the middle-range hybrid HISS; or plain r²SCAN, whose gap is too narrow. The cell has 190 sites, on r²SCAN's lattice, with one mean-value k-point and smooth cutoffs centred on 510 eV (HSE06 and HISS) and 540 eV (DD-r²SCAN and r²SCAN). Each charge's start came from a search of many sites, shapes and spins in r²SCAN and HSE06, on an earlier build. HSE06 relaxed those starts. To find two states that a downhill path joins, one charge's structure is then given the other charge and relaxed. Each method relaxed both states at those spins, and followed each along the line through the minima, with closed shells kept unpolarised. Lower electronic states were searched for at both minima's structures, and not at the other points. The points take a looser SCF tolerance than the default, which moved a test's energy by under 0.2 meV. Where the carrier leaves its orbital on the defect, the difference of the two curves is extended as a straight line. Levels have Kumagai and Oba's correction (Phys. Rev. B 89, 195205), and count from that method's own band edges. The ions beyond the cell are added, as a second vibration that a point charge displaces, to the relaxation energies, Huang–Rhys factors, light, barriers and cross-sections. Cross-sections follow Alkauskas, Yan and Van de Walle (Phys. Rev. B 90, 075202), on each method's anharmonic curves. All take HSE06's electron–phonon coupling with the bands within 26 meV of the edge, uncorrected for the cell's charge, and a point charge's Sommerfeld factor at HSE06's harmonic mean mass. That analysis is by our own code. There is no spin–orbit coupling, dispersion term, vibrational entropy or narrowing of the gap by vibrations.", "lab_check": {"result": "This kind missed most of the marks that were set before it was compared with measurements. Only its levels passed. The figures are HSE06's, mostly for Si, Ge and GaN, and no gate oxide or silicon nitride was checked.", "levels": "Passed in HSE06 and DD-r²SCAN, and missed in the other two. 55 of 57 were found, and missed by 0.13 eV on average (10% of the gap), and by up to 0.67. DD-r²SCAN's missed by 0.13, HISS's by 0.18 and r²SCAN's by 0.28. Differences within a host missed by 0.14 eV, which is 90% of their mean size, though those over 0.2 eV had the right sign in 93% of pairs. The only three in oxides (Ga₂O₃ and ZnO) were all about 0.4 eV too shallow (34 to 71% of their depth). HSE06's gaps of GaN and AlN are 8% too narrow, and the other hybrids' 5 to 16% too wide. Oxides' gaps may be further off.", "relaxation_energies": "Missed. 20 were too large by 0.17 eV on average (53% of the measured mean), as an offset and not a factor, and the other hybrids' were larger still. In GaN about 0.07 eV of that comes from how the measured ones are defined. Changes within a host were good to 28%, and those over 0.1 eV had the right sign in 96% of pairs. Ten phonon energies were 37% too low, largely as they leave out the ions beyond the cell.", "light": "Missed. All 16 energies were too low, by 0.45 eV on average (17%; DD-r²SCAN's missed by 12% and HISS's by 11%) and by up to 1.3 in ZnO, though changes over 0.2 eV within a host all had the right sign. Ten widths in GaN were within 11% on average, but their order was unreliable.", "cross_sections": "Missed badly. 30 of 44 got a value. The 16 that release under three times their relaxation energy were off by a median factor of 10, and by up to 10⁵. The other 14 were off by a median factor of about 6,000, and by up to 10¹⁰ or more, nearly all too low, as were all 7 at attractive centres.", "barriers": "Missed. The cross-sections' own had a value for only 11, which missed by 0.02 eV on average, or as much as their size. Of the 16 classical barriers on the curves, 8 were under 0.1 eV, and the rest were 0.12 to 2.3 eV. So a high barrier or a small cross-section here doesn't show that the real capture is slow."}, "known_error": "A random sample, of 69 levels of 25 defects, was repeated in HSE06 in a cell about twice as large, at one k-point. In gaps over 2 eV the levels moved by 0.3% of the gap on average, the relaxation energies by 1.5% of their mean and the barriers by 5% of theirs. In narrower gaps those were 1.3%, 7% and 27%, the last mostly in a few cases. Cross-sections typically moved under twofold, but at worst by over 10⁵ (in Ge). By the later, fuller set of those repeats, about one in nine distances between the minima, and one in seven Huang–Rhys factors, moved by 10% or more. Searching 26 crossings in all coordinates changed their barriers by about 20% of their mean, and lowered 5 by over 0.1 eV. In a small cell, VASP's HSE06 repeated 172 sums of the two relaxation energies to 0.3% of their mean in the wider gaps, and to 0.5% in the narrower. In one more it ended in another electronic state, and was 55% higher. A barrier that rests on an extended curve is rough. Searching 61 defects again, with three times the random moves, found a lower state at 7 of their 183 stable charges (4%).", "definitions": "Q is the mass-weighted distance along the straight line from the higher charge's minimum (x = 0) to the lower's (x = 1). A charge's relaxation energy is its energy at the other's structure above its own minimum. Its phonon energy is from the cell's curvature along Q about that minimum, and its Huang–Rhys factor counts the phonons in its relaxation. A barrier on the curves is the least classical energy at which the two states meet, with the carrier at its band's edge. Tunnelling or a crossing off the line can make a real activation energy far lower, and a repulsive centre's field adds to it. Marcus's is (released − λ)²/4λ, for the mean relaxation energy λ, where the two are within twofold. A capture is inverted if it releases more than the final charge's relaxation energy. Light's energies are vertical ones, between the level and that band's edge. They're given where they lie in the gap and both charges keep the carrier on the defect, and don't show that it glows. A width is at half height, for a Gaussian. It takes one vibration along the line for all those in the cell, and so is narrower than they would give wherever soft and stiff ones both take part. A cross-section is for direct capture by many phonons alone, into one final structure, and is the coefficient over √(3kT/m), with the density-of-states mass. It leaves out capture through excited or hydrogen-like states, other vibrations, Auger capture and light, so a real one can be far larger. The carrier is taken to be in its band, though many oxides trap holes by themselves. A host's atom between the sites, with an empty site beside it, has sometimes just swung aside by about 1 Å, with its bonds whole. A small v is a vacancy.", "notes_with_values_in_HSE06_unless_they_name_another_method": ["Some of these results are doubtful; see the notes after them."], "band_gap_eV": {"HSE06": 8.11, "DD-r²SCAN": 10.15, "HISS": 9.45, "r²SCAN": 7.15}, "level_above_valence_band_eV": {"HSE06": 0.49, "DD-r²SCAN": 1.46, "HISS": 0.92, "r²SCAN": -0.06}, "distance_between_the_minima_u½Å": {"HSE06": 1.98, "DD-r²SCAN": 2.28, "HISS": 2.24, "r²SCAN": 1.25}, "longest_move_of_an_atom_Å": {"HSE06": 0.18, "DD-r²SCAN": 0.22, "HISS": 0.21, "r²SCAN": 0.08}, "part_of_each_relaxation_energy_from_ions_beyond_the_cell_eV": 0.39, "states": [{"charge": 2, "net_spin_μB": 1, "structure_in_HSE06": "One La lies 0.61 Å from a 6-fold site of Al, with 11 O at 2.13 to 3.03 Å. One Si lies on a 6-fold site of Al, with 6 O at 1.79 to 1.85 Å. Those two atoms are 3.15 Å apart.", "relaxation_is_a_rough_one_from_an_extended_curve_in": "r²SCAN", "relaxation_energy_eV": {"HSE06": 0.99, "DD-r²SCAN": 1.4, "HISS": 1.35, "r²SCAN": 0.61}, "phonon_energy_meV": {"HSE06": 44, "DD-r²SCAN": 46, "HISS": 46, "r²SCAN": 36}, "Huang_Rhys_factor": {"HSE06": 17.0, "DD-r²SCAN": 25.0, "HISS": 24.0, "r²SCAN": 9.7}}, {"charge": 1, "net_spin_μB": 0, "structure_in_HSE06": "One La lies 0.61 Å from a 6-fold site of Al, with 9 O at 2.13 to 2.80 Å. One Si lies on a 6-fold site of Al, with 6 O at 1.80 to 1.83 Å. Those two atoms are 3.14 Å apart.", "relaxation_energy_eV": {"HSE06": 1.7, "DD-r²SCAN": 1.96, "HISS": 1.96, "r²SCAN": 0.83}, "phonon_energy_meV": {"HSE06": 55, "DD-r²SCAN": 54, "HISS": 54, "r²SCAN": 49}, "Huang_Rhys_factor": {"HSE06": 27.0, "DD-r²SCAN": 33.0, "HISS": 32.0, "r²SCAN": 13.0}}], "electron_capture": {"reaction": "La_Al–Si_Al(+2) + e⁻ → La_Al–Si_Al(+1)", "centre": "attractive", "energy_released_eV": {"HSE06": 7.63, "DD-r²SCAN": 8.69, "HISS": 8.52, "r²SCAN": 7.22}, "barrier_rests_on_an_extended_curve_in": "r²SCAN", "barrier_on_the_curves_eV": {"HSE06": "over 2.5", "DD-r²SCAN": "over 2.5", "HISS": "over 2.5", "r²SCAN": "over 2.5"}, "Marcus's_barrier_eV": {"HSE06": "over 2.5", "DD-r²SCAN": "over 2.5", "HISS": "over 2.5", "r²SCAN": "over 2.5"}, "emitted_light_eV": {"HSE06": 5.93, "DD-r²SCAN": 6.72, "HISS": 6.56, "r²SCAN": 6.38}, "its_width_at_0_K_eV": {"HSE06": 0.82, "DD-r²SCAN": 0.81, "HISS": 0.82, "r²SCAN": 0.63}, "absorbed_light_that_frees_the_carrier_eV": {"DD-r²SCAN": 10.09}, "doubts_on_the_cross_section": "In HSE06 the capture releases over three times its relaxation energy, where one vibration gives far too little, and other routes usually take over. An attractive centre often captures much faster through its hydrogen-like states.", "direct_multiphonon_cross_section_at_300_K_cm²": {"HSE06": "under 1e-24", "DD-r²SCAN": "under 1e-24", "HISS": "under 1e-24", "r²SCAN": "under 1e-24"}, "in_HSE06": {"coupling_eV_per_u½Å": 0.023, "coupling_taken_at": "La_Al–Si_Al(+2)", "Sommerfeld_factor_at_300_K": 20.0}}, "hole_capture": {"reaction": "La_Al–Si_Al(+1) + h⁺ → La_Al–Si_Al(+2)", "centre": "repulsive", "energy_released_eV": {"HSE06": 0.49, "DD-r²SCAN": 1.46, "HISS": 0.92, "r²SCAN": -0.06}, "barrier_rests_on_an_extended_curve_in": "HSE06, DD-r²SCAN and HISS", "barrier_on_the_curves_eV": {"DD-r²SCAN": 0.0, "HISS": 0.07}, "Marcus's_barrier_eV": {"HSE06": 0.14, "DD-r²SCAN": 0.01, "HISS": 0.08, "r²SCAN": 0.21}, "emitted_light_eV": {"DD-r²SCAN": 0.06}, "absorbed_light_that_frees_the_carrier_eV": {"HSE06": 2.19, "DD-r²SCAN": 3.42, "HISS": 2.88, "r²SCAN": 0.77}, "doubts_on_the_cross_section": "With the coupling at La_Al–Si_Al(+1) instead, HSE06 gives 4.5e-20 cm², though that coupling may be another orbital's.", "direct_multiphonon_cross_section_at_300_K_cm²": {"HSE06": 2.5e-18, "DD-r²SCAN": 7.6e-17, "HISS": 1e-17, "r²SCAN": 1.6e-20}, "its_range_among_the_hybrids_in_decades": 1.5, "in_HSE06": {"coupling_eV_per_u½Å": 0.067, "coupling_taken_at": "La_Al–Si_Al(+2)", "Sommerfeld_factor_at_300_K": 0.0013, "coefficient_at_300_K_cm³_per_s": 2e-11, "cross_section_cm²": {"150 K": 2.2e-19, "450 K": 1e-17}, "its_activation_energy_near_300_K_eV": 0.09}}, "agreement_between_methods": {"the_level_lies": {"in the gap's lower half": "HSE06, DD-r²SCAN and HISS", "outside the gap": "r²SCAN"}, "the_lower_barrier_on_the_curves_is": {"the hole's": "HSE06, DD-r²SCAN, HISS and r²SCAN"}, "the_electron's_capture_is": {"inverted": "HSE06, DD-r²SCAN, HISS and r²SCAN"}, "the_hole's_capture_is": {"not inverted": "HSE06, HISS and r²SCAN", "inverted": "DD-r²SCAN"}, "range_of_λ_among_the_hybrids_as_percent_of_its_mean": 22}, "atoms_in_HSE06": {"orbital_that_takes_the_carrier": "By Löwdin's projections at x = 0.5 and one k-point, which can make like atoms differ, it has 36% on O12 (mostly p), 32% on O9 (mostly p) and 7% on La1 (mostly p), and 10% on the half of the atoms that is furthest from the defect.", "bonds_and_near_distances_that_change_most_Å_from_+2_to_+1": ["O12–Al2 2.238 → 1.992", "O9–O12 2.09 → 2.29", "Al4–O12 1.940 → 1.802", "Al2–O10 1.811 → 1.918", "Al3–O14 1.888 → 1.978", "Al1–O9 1.890 → 1.804", "O11–La1 3.156 → 3.072"], "columns": "atom | place at x = 0, in Å from the defect's middle | move to x = 1, in Å | moments at x = 0 and 1, in μB | Bader charges likewise", "nearest_atoms": ["La1 | 0.04 0.00 1.57 | -0.08 0.00 0.01 | 0.04 0.00 | 2.12 2.10", "Si1 | -0.04 0.00 -1.57 | 0.00 0.00 0.01 | 0.00 0.00 | 3.30 3.30", "O1 | -0.89 1.30 -2.47 | 0.00 0.00 -0.01 | 0.00 0.00 | -1.70 -1.70", "O2 | -0.73 -1.39 -2.47 | 0.00 0.00 -0.01 | 0.00 0.00 | -1.70 -1.71", "O3 | 1.51 0.10 -2.48 | 0.01 0.00 0.00 | 0.00 0.00 | -1.70 -1.71", "O4 | -1.49 -0.04 -0.45 | -0.01 -0.01 -0.02 | 0.01 0.00 | -1.66 -1.67", "O5 | 0.67 1.29 -0.46 | -0.01 0.01 -0.01 | 0.00 0.00 | -1.66 -1.67", "O6 | 0.74 -1.25 -0.46 | -0.01 0.01 0.00 | 0.00 0.00 | -1.66 -1.67", "O7 | -1.16 -1.74 1.82 | -0.02 -0.04 0.00 | 0.01 0.00 | -1.62 -1.63", "O8 | -0.99 1.84 1.82 | -0.02 0.04 0.01 | 0.00 0.00 | -1.62 -1.63", "O9 | 2.23 -0.20 1.86 | -0.14 0.11 -0.04 | 0.32 0.00 | -1.38 -1.63", "O10 | 0.65 -1.43 3.89 | 0.04 -0.01 -0.02 | 0.00 0.00 | -1.71 -1.71", "Al1 | 2.49 1.46 2.72 | -0.03 -0.02 -0.04 | 0.01 0.00 | 2.58 2.59", "O11 | -3.11 -0.12 1.78 | 0.01 0.00 0.00 | 0.00 0.00 | -1.72 -1.72", "Al2 | 2.36 -1.42 3.28 | 0.10 0.04 -0.14 | 0.01 0.00 | 2.58 2.59", "O12 | 3.92 -1.40 1.68 | 0.00 -0.06 0.10 | 0.50 0.00 | -1.26 -1.72", "O13 | -0.74 4.13 1.78 | 0.00 0.03 0.00 | 0.00 0.00 | -1.72 -1.72", "Al3 | 4.79 0.07 0.91 | -0.04 -0.08 0.07 | 0.01 0.00 | 2.59 2.59", "Al4 | 4.78 -2.81 2.71 | 0.00 0.02 -0.06 | 0.01 0.00 | 2.59 2.59", "O14 | 5.46 1.29 -0.37 | 0.01 -0.02 0.01 | 0.00 0.00 | -1.72 -1.72"]}, "curves_in_HSE06": {"columns": "x | Q in u½Å | the cell's energy in eV above its own minimum, of La_Al–Si_Al(+2) | of La_Al–Si_Al(+1). Brackets mark a point that the curve leaves out, as one charge's electrons are changing their state there or before it, and a dash one that wasn't obtained.", "points": ["-1.59 | -3.14 | 2.602 | 8.035", "-1.18 | -2.33 | 1.405 | 5.797", "-0.78 | -1.55 | 0.609 | 3.966", "-0.41 | -0.80 | 0.159 | 2.516", "0.00 | 0.00 | 0.000 | 1.305", "0.25 | 0.49 | 0.055 | 0.747", "0.50 | 0.99 | 0.204 | 0.338", "0.75 | 1.48 | 0.403 | 0.086", "1.00 | 1.98 | (0.591) | 0.000", "1.32 | 2.61 | (0.751) | 0.149", "1.64 | 3.24 | – | 0.612", "1.96 | 3.87 | – | 1.414", "2.28 | 4.50 | – | 2.618"]}, "host_crystal": {"primitive_cell_Å": ["-4.7596 0.0000 0.0000", "2.3798 -4.1219 0.0000", "-2.3798 1.3740 4.3321"], "supercell_matrix": [[-2, -3, -1], [0, 2, -1], [3, 0, -1]], "nearest_image_Å": 12.7, "means_over_directions_in_r²SCAN": {"optical_permittivity": 3.1, "static_permittivity": 10.1, "mean_longitudinal_optical_phonon_meV": 108}, "masses_of_one_band_and_valley_in_HSE06": {"electron": {"density_of_states": 0.38, "harmonic_mean": 0.38}, "hole": {"density_of_states": 2.1, "harmonic_mean": 0.9}}}, "notes_on_the_results": {"notes_with_values_in_HSE06_unless_they_name_another_method": ["In the search for starts this pair at +2 lay above its separated parts at every Fermi level, so there it isn't bound, and would last only while they can't move.", "In HSE06, DD-r²SCAN and HISS the carrier changes its orbital on the defect between the minima. The curves keep to one orbital, so barriers beyond that change are less sure.", "In r²SCAN the level lies outside the gap, so one of the two charges would give up its carrier to a band."]}, "run_times": ["HSE06 relaxation and search for lower electronic states in our DFT code, 3 runs (190 atoms): 23 to 26 s each on one H100.", "HSE06 in our DFT code: both charges' relaxations, the points of both curves, and the searches for lower electronic states (190 atoms): 168 s on one H100.", "HSE06 relaxation of the perfect supercell, and band edges in the primitive cell, in our DFT code (190 atoms): 22 s on one H200.", "HSE06 electron–phonon couplings with the band edges in our DFT code (190 atoms): 117 s on one H100.", "DD-r²SCAN in our DFT code: both charges' relaxations, the points of both curves, and the searches for lower electronic states (190 atoms): 247 s on one H100.", "DD-r²SCAN relaxation of the perfect supercell, and band edges in the primitive cell, in our DFT code (190 atoms): 14 s on one H200.", "HISS in our DFT code: both charges' relaxations, the points of both curves, and the searches for lower electronic states (190 atoms): 238 s on one H100.", "HISS relaxation of the perfect supercell, and band edges in the primitive cell, in our DFT code (190 atoms): 28 s on one H200.", "r²SCAN in our DFT code: both charges' relaxations, the points of both curves, and the searches for lower electronic states (190 atoms): 777 s on 32 vCPUs (AMD EPYC 9755).", "r²SCAN relaxation of the perfect supercell, and band edges in the primitive cell, in our DFT code (190 atoms): 12 s on 32 vCPUs (AMD EPYC)."]}